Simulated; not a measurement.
{"series": "The Σ99 (557)[1-10] symmetric tilt boundary in rock salt crystals", "what_changes": "the crystal", "about": "These values are gathered from the members' own records, and the series may have further members that aren't given here. A pair of members is compared in the methods that have both. The methods disagree on it if two put it in opposite orders, each by more than any stated margin, and it's otherwise too close to tell if one is within that margin. Signs are counted likewise. A percentage is null where the mean size is within the margin. Agreement between methods doesn't show that they're right.", "quantities": [{"quantity": "the boundary's energy, in J/m²", "methods_and_checks": [{"for": ["MgO"], "about": "DFT at 0 K in the DFT code, on the lowest form that a search with potentials found, but for any that was set aside. r²SCAN relaxed it, and HSE06 and PBEsol are single points, scaled to their own bulk volumes. The boundary has the crystal's own composition. The parted faces keep the boundary's repeat, or a small multiple of it, with no larger reconstruction, and may keep part of the boundary. A larger repeat or a further search may find a weaker cut. Too few measurements could be compared to pass or fail our energies of oxides' boundaries. The mean error of r²SCAN was 0.83 J/m² for 2 loosely measured polycrystals, MgO and Al₂O₃ (45% of their size). Two or three ordered boundaries stood for each."}, {"for": ["TiN"], "about": "DFT at 0 K in the DFT code, on the lowest form that a search with potentials found, but for any that was set aside. r²SCAN relaxed it, and PBEsol and RPBE are single points, scaled to their own bulk volumes. The boundary has the crystal's own composition. The parted faces keep the boundary's repeat, or a small multiple of it, with no larger reconstruction, and may keep part of the boundary. A larger repeat or a further search may find a weaker cut. Our energies of conducting compounds' boundaries have no lab check, as we found no usable measurement."}], "members": [{"member": "MgO", "r²SCAN": 2.384, "HSE06": 2.334, "PBEsol": 2.23}, {"member": "TiN", "r²SCAN": 2.397, "PBEsol": 2.44, "RPBE": 2.1}], "agreement": {"margin": 0.02, "all methods": {"on_each_member's_sign": {"agree": 2, "disagree": 0}, "on_each_pair's_order": {"agree": 0, "disagree": 0, "too_close_to_tell": 1}}, "PBEsol against r²SCAN": {"on_each_member's_sign": {"agree": 2, "disagree": 0}, "on_each_pair's_order": {"agree": 0, "disagree": 0, "too_close_to_tell": 1}, "mean_difference": -0.0555, "mean_absolute_difference_as_percent_of_the_mean_size": 4.1, "mean_absolute_difference_in_changes_between_members_as_percent_of_their_mean_size": null}}}, {"quantity": "the work of separation, in J/m²", "methods_and_checks": [{"for": ["MgO"], "about": "DFT at 0 K in the DFT code, on the lowest form that a search with potentials found, but for any that was set aside. r²SCAN relaxed it, and HSE06 and PBEsol are single points, scaled to their own bulk volumes. The boundary has the crystal's own composition. The parted faces keep the boundary's repeat, or a small multiple of it, with no larger reconstruction, and may keep part of the boundary. A larger repeat or a further search may find a weaker cut. Too few measurements could be compared to pass or fail our energies of oxides' boundaries. The mean error of r²SCAN was 0.83 J/m² for 2 loosely measured polycrystals, MgO and Al₂O₃ (45% of their size). Two or three ordered boundaries stood for each."}, {"for": ["TiN"], "about": "DFT at 0 K in the DFT code, on the lowest form that a search with potentials found, but for any that was set aside. r²SCAN relaxed it, and PBEsol and RPBE are single points, scaled to their own bulk volumes. The boundary has the crystal's own composition. The parted faces keep the boundary's repeat, or a small multiple of it, with no larger reconstruction, and may keep part of the boundary. A larger repeat or a further search may find a weaker cut. Our energies of conducting compounds' boundaries have no lab check, as we found no usable measurement."}], "members": [{"member": "MgO", "r²SCAN": 2.72, "HSE06": 2.46, "PBEsol": 2.57}, {"member": "TiN", "r²SCAN": 3.52, "PBEsol": 3.7, "RPBE": 2.49}], "agreement": {"margin": 0.04, "all methods": {"on_each_member's_sign": {"agree": 2, "disagree": 0}, "on_each_pair's_order": {"agree": 1, "disagree": 0}}, "PBEsol against r²SCAN": {"on_each_member's_sign": {"agree": 2, "disagree": 0}, "on_each_pair's_order": {"agree": 1, "disagree": 0}, "mean_difference": 0.015, "mean_absolute_difference_as_percent_of_the_mean_size": 5.3, "mean_absolute_difference_in_changes_between_members_as_percent_of_their_mean_size": 41.3}}}, {"quantity": "the excess volume, in Å³/Å²", "methods_and_checks": [{"for": ["MgO"], "about": "DFT at 0 K in the DFT code, on the lowest form that a search with potentials found, but for any that was set aside. r²SCAN relaxed it, and HSE06 and PBEsol are single points, scaled to their own bulk volumes. The boundary has the crystal's own composition. The parted faces keep the boundary's repeat, or a small multiple of it, with no larger reconstruction, and may keep part of the boundary. A larger repeat or a further search may find a weaker cut. Too few measurements could be compared to pass or fail our energies of oxides' boundaries. The mean error of r²SCAN was 0.83 J/m² for 2 loosely measured polycrystals, MgO and Al₂O₃ (45% of their size). Two or three ordered boundaries stood for each."}, {"for": ["TiN"], "about": "DFT at 0 K in the DFT code, on the lowest form that a search with potentials found, but for any that was set aside. r²SCAN relaxed it, and PBEsol and RPBE are single points, scaled to their own bulk volumes. The boundary has the crystal's own composition. The parted faces keep the boundary's repeat, or a small multiple of it, with no larger reconstruction, and may keep part of the boundary. A larger repeat or a further search may find a weaker cut. Our energies of conducting compounds' boundaries have no lab check, as we found no usable measurement."}], "members": [{"member": "MgO", "r²SCAN": 0.44}, {"member": "TiN", "r²SCAN": 0.33}]}]}